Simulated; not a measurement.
{"formula": "Mn3Ni3As2P", "space_group": "P-62m", "property": "altermagnetism and spin splitting", "method": {"name": "r²SCAN", "program": "dft", "known_error": "Its classing of a given order agreed with a second analysis for all 137 antiferromagnets in our tests, so it is as sure as the calculated order and structure."}, "notes": ["These values belong to the calculated collinear order, which may well not be the real one, and another order would have others.", "The remaining notes are on the crystal's structure and ground state.", "r²SCAN can give a metal moments that are too large, or that the real one lacks, and can choose the wrong order.", "r²SCAN's large moments on Mn made several metals' volumes over 5% too large in our tests."], "caution": "The crystal's structure or ground state is in some doubt; see the notes after the results.", "values": {"is_altermagnet": false, "largest_spin_moment_within_a_sphere_μB": 3.65}, "structure": {"cell": {"a": 6.107, "c": 3.648}, "sites": [["Mn", "3f", 0.4008, 0, 0], ["Ni", "3g", 0.7598, 0, 0.5], ["As", "2d", "1/3", "2/3", 0.5], ["P", "1a", 0, 0, 0]], "relaxed_in": "r²SCAN", "starting_structure": "a calculated one from the Open Quantum Materials Database"}, "ground_state": {"method": "r²SCAN", "program": "dft", "energy_above_hull_meV_per_atom": 15, "magnetic_order": "antiferromagnetic"}, "notes_on_the_results": {"notes": ["In the calculated order, spins are opposed in 2/3 of the Mn–Mn pairs at 3.23 Å and in none at 3.65 Å. The real crystal's pattern can be another.", "It isn't an altermagnet, since a translation takes one spin's atoms to the other's, which makes the two spins' bands the same at every k-point. None of the orders that were searched is one.", "The remaining notes are on the crystal's structure and ground state.", "A non-collinear magnetic order, of which none was calculated, is likely to be lower."]}}